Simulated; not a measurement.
{"material": "amorphous Mg₅₀Si₅₀ oxide", "family": "silicate glasses and oxynitrides", "design": {"base": "Si", "second": "Mg", "second_percent": 50, "third": null, "third_percent": 0, "fourth": null, "fourth_percent": 0, "nitrogen": 0}, "nominal_atomic_percent": {"Mg": 20.0, "O": 60.0, "Si": 20.0}, "method": "One cell of this glass, which learned potentials quenched from the melt and DFT then relaxed. One cell's values scatter about the glass's. Springs kept the hot anions from pairing. So fast a quench leaves more disorder than a real glass has, and the composition may really crystallise or unmix. VASP then calculated the cells in r²SCAN+rVV10 at one k-point, without spin. A cell counts as relaxed if no force is over 0.15 eV/Å. A learned potential proposes how the ions follow a strain or a field, and directions in which it slides are pinned. That can leave one cell's modulus a fifth too high. The moduli are Voigt's averages, an upper bound. Neighbours are counted within 1.32 times the cation's usual distance to its three nearest anions, and their means are over the cations. The mean bond length averages each kind of bond's median. The formation energy is from the elements' crystals and molecules, whose runs had their own cutoff and k-meshes, with no correction. The electrons' responses are plain r²SCAN's. The spectrum is of independent electrons on a finer mesh, with the empty bands raised by HSE06's shift. Tauc's line is fitted where α is 30,000 to 200,000 per cm, and no gap is given where it ends well below the cells' lowest transitions. The index is at 633 nm, from ε∞ in a finite field, with that spectrum's dispersion.", "check_against_measurements": {"summary": "Against measurements on dense films and bulk glasses of oxides and oxynitrides, this method's mean error, and its root-mean-square error in a change, were: density 1% low and 5% (45 cases); Young's modulus 18% low and 21% (29 cases); index 1% high and 3% (34 cases); dielectric constant κ 3% low and 37% (76 cases); Tauc gap 13% low and 23% (31 cases, and 1 with no value). Over amorphous materials of all sorts, they were 1% high and 2% for 50 bond lengths, and 1% high and 13% for 53 coordination numbers. No formation energy or thermal conductivity was compared.", "properties": {"density": {"bar": "met", "least_change_taken_as_resolved": "12%"}, "Young's modulus": {"bar": "missed, with an error in a change of 21% (23% among films), against a bar of 11% and 64% for predicting no change", "least_change_taken_as_resolved": "26%"}, "refractive index": {"bar": "missed, with an error in a change of 4.1% among films, against a bar of 3.5% and 19% for predicting no change", "least_change_taken_as_resolved": "7%"}, "dielectric constant κ": {"bar": "missed, with an error in a change of 37% (45% among films), against a bar of 15% and 90% for predicting no change", "least_change_taken_as_resolved": "45%"}, "Tauc gap": {"bar": "missed, with an error in a change of 23%, against a bar of 9% and 39% for predicting no change", "least_change_taken_as_resolved": "26%"}, "mean bond length": {"bar": "missed, with an error in a change of 2.7% among films, against a bar of 2% and 22% for predicting no change", "least_change_taken_as_resolved": "4%"}, "mean coordination number": {"bar": "missed, with an error in a change of 13% (15% among films), against a bar of 10% and 69% for predicting no change", "least_change_taken_as_resolved": "17%"}}}, "atoms_in_the_cell": {"Mg": 20, "O": 60, "Si": 20}, "density_g_per_cm3": 2.701, "youngs_modulus_gpa": 73.818, "mean_coordination": 4.325, "mean_bond_length_angstrom": 1.839, "formation_energy_ev_per_atom": -2.965, "static_dielectric_constant": 6.867, "refractive_index": 1.58, "tauc_gap_ev": 5.649, "bulk_modulus_gpa": 58.232, "shear_modulus_gpa": 28.64, "electronic_dielectric_constant": 2.461, "hse06_gap_between_levels_at_gamma_ev": 4.784, "failures": [], "structure_from_the_learned_potential": {"cubic_cell_side_angstrom": 10.77, "positions_angstrom": {"Mg": [[7.347, 5.644, 3.355], [2.623, 2.044, 3.687], [9.347, 9.91, 0.203], [3.778, 8.357, 8.324], [2.959, 2.311, 0.452], [4.6, 7.131, 5.177], [9.276, 4.733, 8.694], [0.45, 3.957, 0.221], [1.541, 0.554, 9.185], [10.317, 6.584, 1.802], [3.043, 5.074, 9.292], [6.12, 3.146, 8.342], [1.783, 5.511, 6.143], [6.316, 0.443, 8.924], [7.573, 6.493, 6.173], [1.096, 0.845, 6.022], [0.679, 8.769, 6.862], [4.086, 1.72, 6.323], [9.037, 1.879, 1.948], [10.467, 9.274, 3.649]], "O": [[6.07, 6.865, 8.841], [3.194, 0.582, 10.253], [3.236, 8.816, 0.266], [8.524, 10.717, 9.28], [8.607, 5.59, 1.819], [6.282, 2.061, 10.131], [8.717, 9.363, 4.454], [9.722, 3.192, 3.047], [3.024, 0.492, 5.149], [3.347, 5.576, 5.104], [1.796, 1.382, 1.886], [9.188, 3.177, 5.526], [6.313, 10.099, 3.601], [8.328, 7.956, 9.595], [10.744, 7.301, 3.538], [2.692, 4.48, 0.338], [0.858, 2.293, 4.738], [1.36, 2.637, 9.745], [6.494, 8.01, 5.439], [0.767, 5.071, 1.797], [0.49, 10.614, 10.708], [0.887, 7.558, 0.415], [1.947, 4.437, 7.776], [0.202, 10.676, 7.807], [6.689, 7.27, 0.623], [9.078, 9.071, 7.285], [2.78, 6.82, 1.939], [2.123, 1.778, 7.456], [8.852, 1.008, 6.884], [8.042, 3.366, 7.974], [0.037, 7.949, 8.717], [8.756, 6.061, 4.752], [0.069, 5.517, 9.733], [2.399, 6.924, 9.143], [6.297, 5.207, 6.713], [4.25, 6.877, 7.178], [6.986, 1.362, 1.869], [2.626, 9.323, 7.02], [9.309, 3.355, 0.334], [0.364, 6.948, 6.104], [7.883, 5.325, 10.08], [6.851, 3.836, 1.285], [0.319, 4.845, 4.771], [3.532, 8.609, 4.562], [1.003, 9.762, 5.131], [5.548, 1.511, 7.507], [10.487, 3.059, 7.764], [4.576, 2.449, 1.442], [4.959, 10.466, 1.291], [1.481, 9.42, 2.132], [5.038, 9.69, 9.406], [4.05, 2.992, 4.797], [7.422, 9.728, 1.229], [8.846, 6.383, 7.651], [10.111, 0.176, 2.139], [5.524, 5.249, 3.844], [7.19, 7.723, 3.032], [3.085, 4.285, 2.897], [9.277, 8.184, 1.29], [4.785, 4.598, 8.702]], "Si": [[2.367, 5.212, 1.781], [7.709, 8.128, 1.558], [1.332, 3.011, 8.142], [8.224, 4.483, 0.736], [0.86, 0.116, 1.497], [9.343, 10.612, 7.899], [10.422, 3.341, 4.441], [2.162, 8.174, 1.278], [4.136, 4.503, 4.202], [9.235, 7.787, 8.265], [6.043, 2.456, 0.903], [5.308, 5.826, 7.774], [7.195, 6.822, 9.944], [10.352, 6.362, 4.782], [7.231, 8.875, 4.289], [4.146, 10.136, 10.682], [2.699, 9.659, 5.368], [0.897, 6.909, 9.674], [9.05, 2.615, 7.008], [6.344, 10.625, 2.085]]}}, "structure_relaxed_by_dft": {"cubic_cell_side_angstrom": 10.726, "positions_angstrom": {"Mg": [[7.335, 5.614, 3.351], [2.653, 2.052, 3.643], [9.315, 9.867, 0.198], [3.77, 8.314, 8.296], [2.946, 2.301, 0.437], [4.594, 7.088, 5.139], [9.23, 4.7, 8.674], [0.43, 3.918, 0.241], [1.554, 0.532, 9.123], [10.276, 6.559, 1.791], [3.037, 5.061, 9.263], [6.086, 3.097, 8.332], [1.812, 5.544, 6.157], [6.305, 0.413, 8.886], [7.551, 6.463, 6.15], [1.107, 0.853, 5.97], [0.684, 8.76, 6.847], [4.083, 1.699, 6.295], [8.995, 1.861, 1.952], [10.433, 9.253, 3.63]], "O": [[6.005, 6.828, 8.794], [3.196, 0.581, 10.197], [3.226, 8.77, 0.257], [8.493, 10.681, 9.24], [8.567, 5.578, 1.803], [6.234, 2.028, 10.113], [8.696, 9.336, 4.449], [9.685, 3.204, 3.013], [3.026, 0.494, 5.102], [3.33, 5.554, 5.068], [1.779, 1.397, 1.859], [9.165, 3.19, 5.493], [6.28, 10.07, 3.617], [8.256, 7.934, 9.539], [10.725, 7.289, 3.514], [2.7, 4.457, 0.342], [0.875, 2.297, 4.695], [1.355, 2.621, 9.709], [6.47, 7.985, 5.449], [0.764, 5.043, 1.801], [0.505, 10.546, 10.644], [0.889, 7.526, 0.44], [1.935, 4.431, 7.753], [0.201, 10.64, 7.756], [6.625, 7.243, 0.627], [9.033, 9.035, 7.238], [2.791, 6.784, 1.954], [2.122, 1.772, 7.414], [8.802, 1.006, 6.827], [7.99, 3.354, 7.938], [0.023, 7.938, 8.705], [8.738, 6.052, 4.731], [0.049, 5.495, 9.721], [2.38, 6.9, 9.112], [6.254, 5.191, 6.64], [4.181, 6.818, 7.141], [6.956, 1.366, 1.884], [2.633, 9.301, 6.993], [9.245, 3.332, 0.318], [0.372, 6.949, 6.097], [7.824, 5.304, 10.032], [6.787, 3.835, 1.28], [0.344, 4.845, 4.757], [3.527, 8.561, 4.526], [1.005, 9.729, 5.107], [5.53, 1.475, 7.482], [10.435, 3.044, 7.738], [4.532, 2.417, 1.485], [4.927, 10.418, 1.306], [1.492, 9.395, 2.138], [5.042, 9.628, 9.374], [4.074, 2.972, 4.787], [7.389, 9.694, 1.234], [8.818, 6.341, 7.622], [10.065, 0.165, 2.114], [5.511, 5.246, 3.816], [7.164, 7.696, 3.037], [3.073, 4.237, 2.893], [9.235, 8.141, 1.262], [4.763, 4.547, 8.658]], "Si": [[2.366, 5.182, 1.785], [7.667, 8.09, 1.556], [1.323, 3.0, 8.107], [8.166, 4.467, 0.728], [0.864, 0.115, 1.476], [9.299, 10.575, 7.847], [10.398, 3.352, 4.408], [2.17, 8.139, 1.295], [4.135, 4.48, 4.185], [9.186, 7.756, 8.226], [5.996, 2.439, 0.926], [5.266, 5.778, 7.719], [7.129, 6.8, 9.901], [10.333, 6.357, 4.765], [7.206, 8.848, 4.296], [4.141, 10.088, 10.64], [2.701, 9.619, 5.332], [0.879, 6.888, 9.653], [9.0, 2.612, 6.965], [6.313, 10.585, 2.097]]}}, "run_times": ["melt and quench on the learned potential PET-MAD-S 1.6, 6 runs (100 atoms): 4,687 to 4,947 s each on 4 vCPUs (AMD EPYC).", "r²SCAN+rVV10 relaxation in VASP, 6 runs (100 atoms): 198 to 355 s each on 16 vCPUs (AMD EPYC, Intel Xeon).", "r²SCAN response to a field in VASP, 4 runs (100 atoms): 458 to 1,205 s each on 16 vCPUs (AMD EPYC, Intel Xeon).", "r²SCAN+rVV10 force constants in VASP, 4 runs (100 atoms): 346 to 596 s each on 16 vCPUs (AMD EPYC, Intel Xeon).", "r²SCAN+rVV10 elastic constants in VASP, 6 runs (100 atoms): 401 to 882 s each on 16 vCPUs (AMD EPYC, Intel Xeon).", "HSE06 levels in VASP, 4 runs (100 atoms): 88 to 197 s each on 16 vCPUs (AMD EPYC, Intel Xeon).", "r²SCAN optical spectrum in VASP, 4 runs (100 atoms): 349 to 568 s each on 16 vCPUs (AMD EPYC, Intel Xeon)."]}